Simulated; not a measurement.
{"formula": "LiBa4Ta3O12", "space_group": "P6_3mc", "property": "the electronic and static permittivities, Born charges and optical vibrations at Γ", "method": {"name": "the dielectric response, starting from the crystal as relaxed in HSE06", "program": "our DFT code", "run_in": "HSE06", "by_quantity": ["birefringence: HSE06, of the electrons alone, at long wavelengths; in size", "refractive index: HSE06, of the electrons alone, at long wavelengths"], "in_general": "Perturbation theory gives the electronic permittivity and, except in most magnets, the Born charges. Where it can't take the ground state's functional, another stands in. Harmonic vibrations give the ions' part. Against measurements, r²SCAN's electronic permittivity was typically 5% off (HSE06's 2%), at worst 31% high or 66% low, and the top frequency 3%. Across 120 crystals, r²SCAN's static permittivity was typically 4% off below 20, and 21% above. Our DFT code gives the electrons' response and force constants. A repeat uses VASP. Our own scripts take slopes where runs give only forces or Berry phases, impose symmetry and sum rules, find the modes, and apply Gonze and Lee's formulas.", "caveats": ["Our DFT code calculated the response to a field and the vibrations at Γ by perturbation theory in HSE06, for the relaxed crystal. The force constants come from a coarser k-mesh than usual, and are corrected by the change that r²SCAN shows between the two. The field's k-mesh was a little too coarse. So the response is corrected by two thirds of the change that r²SCAN shows from that mesh to a converged one, since HSE06's electronic permittivity changed by about that share in our tests.", "Those differ slightly, which adds to the error of any difference between the runs, and can by itself fail a check."]}, "values": {"electronic_permittivity": 4.11, "static_permittivity": 39.4, "refractive_index": 2.028, "birefringence": 0.059, "lowest_optical_vibration_at_Γ_in_cm⁻¹": 34, "highest_vibration_at_Γ_without_the_longitudinal_shift_in_cm⁻¹": 862, "highest_vibration_at_Γ_with_the_longitudinal_shift_in_cm⁻¹": 862}, "structure": {"cell": {"a": 5.791, "c": 19.136}, "sites": [["Li", "2a", 0, 0, 0.0248], ["Ba", "2a", 0, 0, 0.1863], ["Ba", "2b", "1/3", "2/3", 0.0436], ["Ba", "2b", "1/3", "2/3", 0.4418], ["Ba", "2b", "1/3", "2/3", 0.8203], ["Ta", "2a", 0, 0, 0.3796], ["Ta", "2b", "1/3", "2/3", 0.25], ["Ta", "2b", "1/3", "2/3", 0.6237], ["O", "6c", 0.1694, 0.8306, 0.3104], ["O", "6c", 0.1738, 0.8262, 0.5719], ["O", "6c", 0.1589, 0.8411, 0.9313], ["O", "6c", 0.4987, 0.5013, 0.193]], "relaxed_in": "HSE06", "starting_structure": "a measured one from the Crystallography Open Database"}, "notes_on_the_results": {"notes": ["Our DFT code calculated the response to a field and the vibrations at Γ by perturbation theory in HSE06, for the relaxed crystal. The force constants come from a coarser k-mesh than usual, and are corrected by the change that r²SCAN shows between the two. The field's k-mesh was a little too coarse. So the response is corrected by two thirds of the change that r²SCAN shows from that mesh to a converged one, since HSE06's electronic permittivity changed by about that share in our tests. Uncorrected, its mean is 4.10.", "Electronic permittivity ε∞, with the ions held: 4.19 in the plane of a and b and 3.95 along c, with a mean of 4.11. Well below the gap and above the vibrations, the mean gives a refractive index of 2.028, and the birefringence is 0.059, with the lower index for a field along c.", "Born charges in e, as means over directions, with their range over an element's sites: Li +1.28, Ba +2.69 to +3.03, Ta +6.12 to +7.09, O −2.86 to −2.43.", "Static permittivity, with the ions free and the cell held: 45.6 in the plane of a and b and 27.0 along c, with a mean of 39.4. Of the 35.3 that the ions add to the mean, 11.2 comes from the vibration at 182 cm⁻¹ (kinetic energy 70% O and 27% Ta), 7.46 from that at 125 cm⁻¹ (66% Ba, 22% O and 12% Ta) and 5.27 from that at 79 cm⁻¹ (77% Ba, 11% Ta and 10% O). The lowest vibration that adds 0.1 or more is at 76 cm⁻¹ (62% Ba and 30% Ta), and adds 0.34. The polar vibrations' mean frequency, weighted by what each adds and taken over inverse squares, is 124 cm⁻¹.", "Optical vibrations at Γ, without the longitudinal shift, run from 34 to 862 cm⁻¹, and number 117. The lowest one's kinetic energy is 50% Ta, 34% Ba and 16% O, and the highest one's 99% O. With the field that a long polar wave brings, the polar vibrations reach 859 cm⁻¹ at most, so the highest frequency is still the 862 of one that isn't polar."]}, "run_times": {"this_calculation": ["Our DFT code, HSE06 DFPT Γ-point phonons with their ground state (40 atoms, 9 k-points): 13 min on 32 vCPUs (Intel Xeon).", "Our DFT code, r²SCAN DFPT Γ-point phonons with their ground state, 2 runs (40 atoms): 74 s (9 k-points) and 6.2 min (32 k-points) on 16 vCPUs (Intel Xeon).", "Our DFT code, HSE06 single point (40 atoms, 9 k-points): 35 s on 16 vCPUs (Intel Xeon).", "Our DFT code, HSE06 DFPT permittivity and Born charges with their ground state (40 atoms, 9 k-points): 6.2 min on 32 vCPUs (AMD EPYC).", "Our DFT code, r²SCAN DFPT permittivity and Born charges with their ground state (40 atoms, 9 k-points): 48 s on 16 vCPUs (AMD EPYC).", "Our DFT code, r²SCAN DFPT permittivity and Born charges with their ground state (40 atoms, 32 k-points, 32-point k-mesh for the density and further k-points of its own for the field's response): 39 s on 16 vCPUs (AMD EPYC).", "Together these used 13 vCPU-hours."]}}